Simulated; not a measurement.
{"material": "4 layers of MoS₂, stacked as AbA CaC AcA CbC", "series": ["4 layers of MoS₂: the stacking changes"], "method": "Plane-wave PAW DFT in VASP, with static nuclei and a dipole correction, for a free-standing stack. It's relaxed in r²SCAN+rVV10 at 380 eV and 12×12 k-points, and again in each of rev-vdW-DF2, optB86b-vdW and LDA, on that method's own lattice. The lattice is the lone layer's. HSE06-D3(BJ) gives single points on the r²SCAN+rVV10 structures, at 350 eV and 6×6 k-points. Levels are generalised Kohn–Sham ones, on the mesh and the lines of symmetry, or for HSE06 on its mesh and at the main method's edges and valleys. Spin–orbit coupling is left out unless it's named, and starts with spin were tried in r²SCAN+rVV10. Each layer's type of structure is assumed, and it may never have been made in that form. The stacking is chosen, and keeps its threefold symmetry. It needn't be the lowest. The FFT grids are set by hand, so that compared runs share them, and VASP warns wherever one is under its accurate size.", "definitions": "A stacking's letters are its planes' sites from the bottom, with capitals for the anions and a space between layers. Two layers are parallel if the sites run the same way from the first plane of each to its second. The binding energy is against the layers alone on the same lattice, per area of one interface, and a spacing is between the facing planes of atoms. The potential's step is the electrostatic potential in the vacuum above less that below, and so is positive where the dipole points up. An electron's vacuum level is that much higher below than above. The polarisation is the dipole per area, which is ε₀ times the step. The moved electrons are those that cross the middle of a gap as the layers are put together.", "known_errors": ["Against measurements, r²SCAN+rVV10's mean absolute error, as a share of their mean, is 16% for the steps of BN's and four dichalcogenides' parallel stacks of 2 to 6 layers (chiefly Wang et al., arXiv:2108.07659, and Cao et al., arXiv:2407.20303; 14 values, mostly too low; 18% in changes between like cases, with 13 of 16 the right way; mark met); 0.3% for hexagonal layers' lattice constants, against their bulk crystals' (11 values, mostly too high; 2.2% in changes between like cases, with 53 of 53 the right way; mark met); 1.6% for the distances between layers' middles, against their bulk crystals' (13 values, mostly too high; 3.4% in changes between like cases, with 67 of 67 the right way; mark met). The marks are our own, and were set beforehand.", "r²SCAN+rVV10's steps are 10% off measured ones in bilayers and 20% in thicker stacks, for BN and dichalcogenides. It puts MoS₂'s above those of WS₂, MoSe₂ and WSe₂, where the one study of all four puts it lowest.", "The LDA has no long-range dispersion. Its binding energies in an early sample of bilayers differ from r²SCAN+rVV10's by 34% (144 cases, mostly below, and 50% at worst).", "Band edges and gaps weren't checked against measurements. These methods' gaps, HSE06's included, are usually under a free layer's quasiparticle gap."], "layers": [{"layer": "MoS₂", "structure": "trigonal prismatic (H)", "r²SCAN+rVV10": {"own_lattice_constant_A": 3.171, "strain_percent": 0.0, "size_of_its_own_step_V": 0.0}}], "each_layer_against_the_one_below": ["parallel", "antiparallel", "parallel"], "lattice_constant_A": {"r²SCAN+rVV10": 3.171, "rev-vdW-DF2": 3.163, "optB86b-vdW": 3.161, "LDA": 3.12}, "binding_energy_meV_per_A2": {"r²SCAN+rVV10": 22.12, "LDA": 12.71}, "spacings_from_the_bottom_A": {"r²SCAN+rVV10": [3.1, 3.113, 3.1], "rev-vdW-DF2": [3.019, 3.041, 3.019], "optB86b-vdW": [3.037, 3.058, 3.037], "LDA": [2.895, 2.931, 2.895]}, "potential's_step_mV": {"r²SCAN+rVV10": 0.0, "rev-vdW-DF2": 0.0, "optB86b-vdW": 0.0, "LDA": 0.0, "HSE06-D3(BJ)": 0.0}, "methods_agree_on_its_sign": "too small to tell", "polarisation_pC_per_m": {"r²SCAN+rVV10": 0.0, "rev-vdW-DF2": 0.0, "optB86b-vdW": 0.0, "LDA": 0.0, "HSE06-D3(BJ)": 0.0}, "rise_of_the_mean_potential_at_the_atoms_from_each_layer_to_the_next_mV": {"r²SCAN+rVV10": [61.6, 0.0, -61.6], "rev-vdW-DF2": [69.9, 0.0, -69.9], "rev-vdW-DF2 with spin–orbit coupling": [69.8, 0.0, -69.8], "optB86b-vdW": [65.2, 0.0, -65.2], "LDA": [93.8, 0.0, -93.7], "HSE06": [56.2, 0.0, -56.2]}, "electrons_moved_up_across_each_gap_1e12_per_cm2": {"r²SCAN+rVV10": [-1.78, 0.0, 1.78]}, "gap_eV": {"r²SCAN+rVV10": 1.149, "rev-vdW-DF2": 0.985, "rev-vdW-DF2 with spin–orbit coupling": 0.977, "optB86b-vdW": 1.017, "LDA": 0.857, "HSE06": 1.558}, "valence_and_conduction_edges_against_the_vacuum_above_eV": {"r²SCAN+rVV10": [-5.591, -4.442], "rev-vdW-DF2": [-5.607, -4.622], "rev-vdW-DF2 with spin–orbit coupling": [-5.604, -4.626], "optB86b-vdW": [-5.577, -4.559], "LDA": [-5.518, -4.662], "HSE06": [-5.826, -4.268]}, "their_places": {"r²SCAN+rVV10": ["Γ, with 12%, 38%, 38% and 12% on the layers from the bottom", "K, with 0%, 50%, 50% and 0% on the layers from the bottom"], "rev-vdW-DF2 with spin–orbit coupling": ["Γ, with 12%, 38%, 38% and 12% on the layers from the bottom", "0.53 of the way from Γ to K, with 10%, 40%, 40% and 10% on the layers from the bottom"], "HSE06": ["Γ, with 12%, 38%, 38% and 12% on the layers from the bottom", "K, with 0%, 50%, 50% and 0% on the layers from the bottom"]}, "r²SCAN+rVV10_structure": {"cell_A": [[2.7463, -1.5856, 0.0], [2.7463, 1.5856, 0.0], [0.0, 0.0, 37.0]], "fractional_positions": {"S": "0.0000 0.0000 0.2057; 0.0000 0.0000 0.2899; 0.6667 0.6667 0.3737; 0.6667 0.6667 0.4579; 0.0000 0.0000 0.5421; 0.0000 0.0000 0.6263; 0.6667 0.6667 0.7101; 0.6667 0.6667 0.7943", "Mo": "0.3333 0.3333 0.2478; 0.0000 0.0000 0.4158; 0.6667 0.6667 0.5842; 0.3333 0.3333 0.7522"}}, "run_times": ["r²SCAN+rVV10 relaxation in VASP, 3 runs (3 atoms): 91 to 117 s each on 8 vCPUs (AMD EPYC).", "r²SCAN+rVV10 relaxation in VASP (12 atoms): 338 s on 16 vCPUs (Intel Xeon).", "r²SCAN+rVV10 single point and bands in VASP (12 atoms): 217 s on 32 vCPUs (AMD EPYC).", "rev-vdW-DF2 relaxation in VASP, 3 runs (3 to 12 atoms): 54 to 407 s each on 8 vCPUs (AMD EPYC).", "rev-vdW-DF2 single point and bands in VASP (12 atoms): 137 s on 16 vCPUs (AMD EPYC).", "rev-vdW-DF2 single point and bands with spin–orbit coupling in VASP (12 atoms): 346 s on 32 vCPUs (AMD EPYC).", "optB86b-vdW relaxation in VASP, 3 runs (3 to 12 atoms): 58 to 365 s each on 8 vCPUs (AMD EPYC).", "optB86b-vdW single point and bands in VASP (12 atoms): 183 s on 16 vCPUs (Intel Xeon).", "LDA relaxation in VASP, 3 runs (3 to 12 atoms): 29 to 452 s each on 8 vCPUs (AMD EPYC).", "LDA single point and bands in VASP (12 atoms): 150 s on 16 vCPUs (AMD EPYC).", "r²SCAN+rVV10 single points with spin in VASP (12 atoms): 602 s on 16 vCPUs (Intel Xeon).", "r²SCAN+rVV10 single points of the layers, together and alone, in VASP (12 atoms): 351 s on 16 vCPUs (AMD EPYC).", "HSE06-D3(BJ) single point in VASP (12 atoms): 1,749 s on 32 vCPUs (Intel Xeon)."]}